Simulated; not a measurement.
{"formula": "Na2AgPdCl6", "space_group": "P1", "property": "magnetic ground state among collinear orders", "method": {"name": "r²SCAN", "program": "dft", "known_error": "On insulators without a U in our tests, it told rightly whether a magnet has a net moment or is an antiferromagnet in 124 of 135, missed measured ordered moments by 0.4 μB on average, and gave an order to 9 of 22 that really have none. Its competing phases and elements may have used any of our builds. Put on one zero, their energies agreed within 0.13 meV per atom in nine of ten, but about one magnetic run in fifty ended in another state."}, "notes": ["The moments are spins alone, and a site's is that within a sphere whose radius is about 0.4 of its atom's shortest bond.", "A label such as Cl3 counts that element's sites, in the structure's order."], "caution": "Some of these results are doubtful; see the notes after them.", "values": {"magnetic_order": "antiferromagnetic", "kind_of_order_is_decided_in_this_method": true, "net_moment_μB_per_formula_unit": 0.0, "site_moments_μB": {"Ag": [0.04, -0.04], "Pd": [0.47, -0.47], "Cl3": [0.1, -0.1], "Cl6": [0.12, -0.12]}, "list_of_orders": [{"order": "parallel spins (0.6 μB on Pd)", "energy_meV_per_magnetic_atom": 0}, {"order": "spins opposed in all of the Pd–Pd pairs at 6.67 Å, all at 6.73 Å and none at 6.98 Å", "energy_meV_per_magnetic_atom": 1.4}, {"order": "spins opposed in none of the Pd–Pd pairs at 6.67 Å, all at 6.73 Å and all at 6.98 Å", "energy_meV_per_magnetic_atom": 5.7}, {"order": "spins opposed in none of the Pd–Pd pairs at 6.67 Å, all at 6.73 Å and half at 6.98 Å", "energy_meV_per_magnetic_atom": 7.1}, {"order": "the ground state's order (spins opposed in all of the Pd–Pd pairs at 6.67 Å, none at 6.73 Å and all at 6.98 Å)", "energy_meV_per_magnetic_atom": 8.7}]}, "structure": {"cell": {"a": 6.661, "b": 6.731, "c": 6.975, "alpha": 63.19, "beta": 62.17, "gamma": 61.59}, "sites": [["Na", "1a", 0, 0, 0], ["Na", "1a", 0.4832, 0.4883, 0.5214], ["Ag", "1a", 0.1969, 0.1928, 0.4019], ["Pd", "1a", 0.69, 0.6888, 0.9157], ["Cl", "1a", 0.0315, 0.8111, 0.6888], ["Cl", "1a", 0.3438, 0.5749, 0.149], ["Cl", "1a", 0.4345, 0.0532, 0.666], ["Cl", "1a", 0.5751, 0.9093, 0.1578], ["Cl", "1a", 0.8122, 0.4512, 0.6874], ["Cl", "1a", 0.9209, 0.3253, 0.1817]], "relaxed_in": "r²SCAN", "starting_structure": "a calculated one from the Alexandria database"}, "ground_state": {"method": "r²SCAN", "program": "dft", "energy_above_hull_meV_per_atom": 18}, "notes_on_the_results": {"notes": ["By their coarse meshes of k-points, the list's energies can be several meV off.", "Spins are opposed in all of the Pd–Pd pairs at 6.66 Å and in none at 6.73 Å. The spins form alternating (101) layers, 4.9 Å apart.", "This is the lowest state found from 12 collinear starts. The list's distances and energies, per Pd, are from rougher runs with fewer k-points, on the structure relaxed from parallel spins. With the two compared states relaxed and with the full k-points, this state lies 4.4 meV per Pd below parallel spins. The list leaves out further states, from +10.1 up.", "This order ends lower than in the list, after a relaxation that shifts atoms by up to 0.04 Å.", "Without a U, the gap in r²SCAN of a compound with moments on an open d shell can be several times too narrow."]}}